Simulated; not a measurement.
{"formula": "BaCaZn2Ga2", "space_group": "P-3m1", "property": "Bader charges", "method": {"name": "r²SCAN, with Bader's analysis of the density", "program": "our DFT code", "known_error": "In our tests on over 100 crystals, our DFT code's and VASP's mean charges of an element differed by 0.01 e in the median, and by about 0.3 e at most, in perchlorates, where our DFT code's match a calculation with all the electrons."}, "notes": ["A Bader charge is not an oxidation state: in a salt it's usually smaller, and in an alloy it also counts how the atoms share the space.", "Our own script averages the atoms' charges, and gives any maximum of the density on a bond between two like atoms of a non-metal or metalloid to those atoms.", "Electrons between the atoms, as in an electride, count as an atom's unless the density has a maximum there."], "structure": {"cell": {"a": 4.579, "c": 8.003}, "sites": [["Ba", "1a", 0, 0, 0], ["Ca", "1b", 0, 0, 0.5], ["Zn", "2d", "1/3", "2/3", 0.3104], ["Ga", "2d", "1/3", "2/3", 0.6963]], "relaxed_in": "r²SCAN", "starting_structure": "a calculated one from the Alexandria database"}, "values": {"mean_charges_e": {"Ba": 1.23, "Ca": 1.32, "Zn": -0.49, "Ga": -0.78}, "mean_basin_volumes_Å3": {"Ba": 30.3, "Ca": 13.4, "Zn": 23.3, "Ga": 27.5}}, "ground_state": {"method": "r²SCAN", "program": "our DFT code", "energy_above_hull_meV_per_atom": 0, "magnetic_order": "none"}, "run_times": {"this_property": ["Our DFT code, r²SCAN single point with Bader charges (6 atoms, 726 k-points): 16 s on 4 vCPUs (AMD EPYC)."]}}